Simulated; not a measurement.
{"series": "Core levels of the products of the adsorption of chlorinating gases on Ir(111), with a quarter layer of O in fcc hollows (2×2)", "what_changes": "the gas", "about": "These values are gathered from the members' own records, and the series may have further members that aren't given here. A pair of members is compared in the methods that have both. The methods disagree on it if two put it in opposite orders, each by more than any stated margin, and it's otherwise too close to tell if one is within that margin. Signs are counted likewise. A percentage is null where the mean size is within the margin. Agreement between methods doesn't show that they're right.", "quantities": [{"quantity": "Cl 2p3/2 binding energy from the Fermi level, in eV", "methods_and_checks": ["Plane-wave PAW DFT in VASP 6.6.1, as the difference of total energies with and without a core hole, corrected on a surface for the hole's periodic images. Each functional takes the same structure, which r²SCAN+rVV10 in our DFT code relaxed, mostly from a learned potential's proposal. Each element's binding energies are tied to one measured line, so the functionals' agreement on their size shows little, and it's their changes between members that test them. The runs have a frozen core, and on our test molecules r²SCAN's 2p shifts of Al, Si, P and S were on average 6 to 7% larger than all-electron PySCF's, by up to 0.6 eV, and some metals' were off by as large a share or more. A small shift whose initial- and final-state parts nearly cancel can be off by a larger one. A member with unlike atoms of an element gives the sort that its note names. Unless the quantity names an element, that atom can be of another element from one member to the next, as the one that binds comes first. Outside metals each face has its own zero, its vacuum level, so a change of binding energy between faces includes that of their potentials, and spectra wouldn't show it as it stands. Members can differ in their site and coverage, and their own records have the known errors."], "members": [{"member": "HCl", "note": "2p3/2 of Cl, bonded to Ir of the surface", "r²SCAN": 196.82, "RPBE": 196.98, "PBEsol": 197.01}, {"member": "Cl2", "note": "2p3/2 of Cl, bonded to 2 Ir of the surface", "r²SCAN": 197.95, "RPBE": 198.07, "PBEsol": 198.12}, {"member": "SOCl2", "note": "2p3/2 of Cl, bonded to 3 Ir of the surface", "r²SCAN": 198.38, "RPBE": 198.49, "PBEsol": 198.56}], "agreement": {"margin": 0.1, "all methods": {"on_each_member's_sign": {"agree": 3, "disagree": 0}, "on_each_pair's_order": {"agree": 3, "disagree": 0}}, "RPBE against r²SCAN": {"on_each_member's_sign": {"agree": 3, "disagree": 0}, "on_each_pair's_order": {"agree": 3, "disagree": 0}, "mean_difference": 0.13, "mean_absolute_difference_as_percent_of_the_mean_size": 0.1, "mean_absolute_difference_in_changes_between_members_as_percent_of_their_mean_size": 3.2}, "PBEsol against r²SCAN": {"on_each_member's_sign": {"agree": 3, "disagree": 0}, "on_each_pair's_order": {"agree": 3, "disagree": 0}, "mean_difference": 0.18, "mean_absolute_difference_as_percent_of_the_mean_size": 0.1, "mean_absolute_difference_in_changes_between_members_as_percent_of_their_mean_size": 1.3}}}, {"quantity": "shift of the named atom's line from the free molecule's, in eV", "methods_and_checks": ["Plane-wave PAW DFT in VASP 6.6.1, as the difference of total energies with and without a core hole, corrected on a surface for the hole's periodic images. Each functional takes the same structure, which r²SCAN+rVV10 in our DFT code relaxed, mostly from a learned potential's proposal. Each element's binding energies are tied to one measured line, so the functionals' agreement on their size shows little, and it's their changes between members that test them. The runs have a frozen core, and on our test molecules r²SCAN's 2p shifts of Al, Si, P and S were on average 6 to 7% larger than all-electron PySCF's, by up to 0.6 eV, and some metals' were off by as large a share or more. A small shift whose initial- and final-state parts nearly cancel can be off by a larger one. A member with unlike atoms of an element gives the sort that its note names. Unless the quantity names an element, that atom can be of another element from one member to the next, as the one that binds comes first. Outside metals each face has its own zero, its vacuum level, so a change of binding energy between faces includes that of their potentials, and spectra wouldn't show it as it stands. Members can differ in their site and coverage, and their own records have the known errors."], "members": [{"member": "HCl", "note": "2p3/2 of Cl, bonded to Ir of the surface; counted from free HCl's Cl bonded to H", "r²SCAN": -4.86, "RPBE": -4.94, "PBEsol": -4.64}, {"member": "Cl2", "note": "2p3/2 of Cl, bonded to 2 Ir of the surface; counted from free Cl2's Cl bonded to Cl", "r²SCAN": -4.26, "RPBE": -4.3, "PBEsol": -4.05}, {"member": "SOCl2", "note": "2p3/2 of Cl, bonded to 3 Ir of the surface; counted from free SOCl2's Cl bonded to S", "r²SCAN": -2.34, "RPBE": -2.36, "PBEsol": -2.13}], "agreement": {"margin": 0.1, "all methods": {"on_each_member's_sign": {"agree": 3, "disagree": 0}, "on_each_pair's_order": {"agree": 3, "disagree": 0}}, "RPBE against r²SCAN": {"on_each_member's_sign": {"agree": 3, "disagree": 0}, "on_each_pair's_order": {"agree": 3, "disagree": 0}, "mean_difference": -0.0467, "mean_absolute_difference_as_percent_of_the_mean_size": 1.2, "mean_absolute_difference_in_changes_between_members_as_percent_of_their_mean_size": 2.4}, "PBEsol against r²SCAN": {"on_each_member's_sign": {"agree": 3, "disagree": 0}, "on_each_pair's_order": {"agree": 3, "disagree": 0}, "mean_difference": 0.213, "mean_absolute_difference_as_percent_of_the_mean_size": 5.6, "mean_absolute_difference_in_changes_between_members_as_percent_of_their_mean_size": 0.4}}}, {"quantity": "shift from the substrate's own line, of a surface atom that the species has changed, in eV", "methods_and_checks": ["Plane-wave PAW DFT in VASP 6.6.1, as the difference of total energies with and without a core hole, corrected on a surface for the hole's periodic images. Each functional takes the same structure, which r²SCAN+rVV10 in our DFT code relaxed, mostly from a learned potential's proposal. Each element's binding energies are tied to one measured line, so the functionals' agreement on their size shows little, and it's their changes between members that test them. The runs have a frozen core, and on our test molecules r²SCAN's 2p shifts of Al, Si, P and S were on average 6 to 7% larger than all-electron PySCF's, by up to 0.6 eV, and some metals' were off by as large a share or more. A small shift whose initial- and final-state parts nearly cancel can be off by a larger one. A member with unlike atoms of an element gives the sort that its note names. Unless the quantity names an element, that atom can be of another element from one member to the next, as the one that binds comes first. Outside metals each face has its own zero, its vacuum level, so a change of binding energy between faces includes that of their potentials, and spectra wouldn't show it as it stands. Members can differ in their site and coverage, and their own records have the known errors."], "members": [{"member": "HCl", "note": "4f7/2 of surface Ir bonded to 9 Ir, and to Cl of the species", "r²SCAN": -0.23, "RPBE": -0.22, "PBEsol": -0.2}, {"member": "Cl2", "note": "4f7/2 of surface Ir bonded to 9 Ir, and to Cl of the species", "r²SCAN": -0.18, "RPBE": -0.17, "PBEsol": -0.16}, {"member": "SOCl2", "note": "4f7/2 of surface Ir bonded to 9 Ir, and to S of the species", "r²SCAN": -0.14, "RPBE": -0.16, "PBEsol": -0.16}], "agreement": {"margin": 0.1, "all methods": {"on_each_member's_sign": {"agree": 3, "disagree": 0}, "on_each_pair's_order": {"agree": 0, "disagree": 0, "too_close_to_tell": 3}}, "RPBE against r²SCAN": {"on_each_member's_sign": {"agree": 3, "disagree": 0}, "on_each_pair's_order": {"agree": 0, "disagree": 0, "too_close_to_tell": 3}, "mean_difference": 0.0, "mean_absolute_difference_as_percent_of_the_mean_size": 7.3, "mean_absolute_difference_in_changes_between_members_as_percent_of_their_mean_size": null}, "PBEsol against r²SCAN": {"on_each_member's_sign": {"agree": 3, "disagree": 0}, "on_each_pair's_order": {"agree": 0, "disagree": 0, "too_close_to_tell": 3}, "mean_difference": 0.01, "mean_absolute_difference_as_percent_of_the_mean_size": 12.7, "mean_absolute_difference_in_changes_between_members_as_percent_of_their_mean_size": null}}}]}